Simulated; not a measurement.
{"material": "Pd(111) on VB(111) (CrB structure)", "family": "metal films on borides", "design": {"metal": "Pd(111)", "substrate": "VB(111)"}, "interface": "Pd(111) on VB(111) (CrB structure)", "metal_structure": "fcc", "model": "A clean film on a clean face, at 0 K. It is strained to a common cell with at least six of its atoms to a layer, and never to a smaller one or a multiple of that, even where the two lattices match, so it usually meets the face at many different sites. The work of adhesion is the work to part them, or twice the metal's surface energy if that is less. The contact angle follows from it by the Young–Dupré equation.", "method": "r²SCAN+rVV10 with PAW at 450 eV, in the DFT code. The learned potential PET-MAD searched for the face's reconstruction and the film's placing, and DFT relaxed the lowest that it found, with the ceramic's lower half held and the film's outer layers rigid. There is no dipole correction. Each material's crystal and surface energy, and an insulator's band edges, were calculated once beforehand, and aren't among this design's timed runs.", "check_against_measurements": {"summary": "The work of adhesion was compared with published wetting, mostly read at second hand (Samsonov 1973, Passerone 2006 and 2007, and others). Nearly all is of liquid drops, whose works were divided by 0.78, the median ratio of the liquids' measured tensions to the calculated surface energies. On 18 pairs, changes were 1.21 J/m² off, against 1.36 for predicting none. All 18 were calculated to wet fully, though 13 were measured at over 90°, perhaps on oxidised faces. Each value is then twice the metal's surface energy, whatever the substrate. With one disputed pair, Cu on TiB₂, the method is no better than predicting no change. The height is unchecked. Those pairs are all on TiB₂, ZrB₂ and HfB₂, so the other borides are unchecked, as are films of Sb, Bi and compounds.", "properties": {"work of adhesion": {"bar": "missed, with an error in a change of 1.21 J/m² where at most 0.45 was allowed, and 55% of signs right where 80% were needed", "least_change_taken_as_resolved": "1.3 J/m²"}}}, "caution": "Some of these results are doubtful; see the notes after them.", "work_of_adhesion_J_per_m2": 3.78, "work_to_part_J_per_m2": 4.4, "work_to_part_before_sides_relax_J_per_m2": 4.9, "work_to_part_by_PET_MAD_J_per_m2": 3.83, "contact_angle_degrees": 0, "metal_surface_energy_J_per_m2": 1.89, "ceramic_surface_energy_mean_of_both_faces_J_per_m2": 3.82, "first_layer_above_highest_ceramic_atom_angstrom": 1.73, "first_layer_to_nearest_ceramic_atom": {"Pd–B": {"least_angstrom": 2.07, "mean_angstrom": 2.38}, "Pd–V": {"least_angstrom": 2.36, "mean_angstrom": 2.58}}, "in_the_top_angstrom_of_a_cell_of_the_bare_face": "2 B and 2 V", "area_angstrom2": 52.4, "film_principal_strains": [0.0592, -0.0563], "angle_as_laid_between_film_shortest_in_plane_bond_and_face_shortest_repeat_degrees": 10.5, "k_mesh": [5, 3, 1], "crystals": ["VB is indexed in Cmcm, with a = 3.025 Å, b = 7.993 Å, c = 2.954 Å, as DFT relaxed it. It started from the Crystallography Open Database's entry 2107291, which PET-MAD relaxed first."], "structure_relaxed_by_PET_MAD": {"cell_angstrom": [[-3.203, 4.091, 0.0], [-6.415, -8.181, 0.0], [0.0, 0.0, 28.537]], "elements": ["B", "B", "B", "V", "V", "V", "V", "V", "V", "B", "B", "B", "B", "B", "B", "V", "V", "V", "V", "V", "V", "B", "B", "B", "B", "B", "B", "V", "V", "V", "V", "V", "V", "B", "B", "B", "B", "B", "B", "V", "V", "V", "V", "V", "V", "B", "B", "B", "B", "B", "B", "V", "V", "V", "V", "V", "V", "B", "B", "B", "Pd", "Pd", "Pd", "Pd", "Pd", "Pd", "Pd", "Pd", "Pd", "Pd", "Pd", "Pd", "Pd", "Pd", "Pd", "Pd", "Pd", "Pd", "Pd", "Pd", "Pd", "Pd", "Pd", "Pd", "Pd", "Pd", "Pd", "Pd", "Pd", "Pd", "Pd", "Pd"], "positions_angstrom": [[-5.313, -4.562, 5.5], [-3.172, 3.619, 5.5], [-4.243, -0.472, 5.5], [-5.368, -2.404, 5.672], [-6.438, -6.495, 5.672], [-4.297, 1.686, 5.672], [-7.436, -4.029, 6.098], [-2.092, 0.062, 6.098], [-3.163, -4.029, 6.098], [-7.548, -1.814, 6.079], [-2.204, 2.276, 6.079], [-3.275, -1.814, 6.079], [-8.468, -2.63, 7.49], [-3.124, 1.46, 7.49], [-4.195, -2.63, 7.49], [-5.376, -4.514, 7.68], [-3.235, 3.667, 7.68], [-4.306, -0.424, 7.68], [-6.374, -2.068, 8.067], [-7.444, -6.159, 8.067], [-2.1, -2.068, 8.067], [-7.543, -3.944, 8.267], [-2.199, 0.146, 8.267], [-3.27, -3.944, 8.267], [-4.208, -4.767, 9.541], [-8.481, -4.767, 9.541], [-3.137, -0.676, 9.541], [-5.378, -6.646, 9.714], [-3.236, 1.535, 9.714], [-4.307, -2.555, 9.714], [-5.3, -0.108, 10.137], [-6.369, -4.198, 10.132], [-1.029, -0.111, 10.131], [-6.466, -1.99, 10.305], [-7.539, -6.082, 10.298], [-2.196, -1.992, 10.303], [-7.408, -2.806, 11.594], [-2.071, 1.281, 11.588], [-3.139, -2.811, 11.597], [-4.295, -4.694, 11.774], [-8.57, -4.692, 11.763], [-3.232, -0.606, 11.774], [-5.302, -2.242, 12.219], [-6.371, -6.337, 12.19], [-4.233, 1.846, 12.205], [-5.398, -0.037, 12.362], [-6.467, -4.12, 12.352], [-1.13, -0.034, 12.344], [-6.323, -0.855, 13.676], [-7.387, -4.962, 13.619], [-2.057, -0.86, 13.651], [-7.528, -2.758, 13.801], [-2.158, 1.348, 13.786], [-3.238, -2.757, 13.803], [-5.29, -4.383, 14.195], [-3.143, 3.756, 14.148], [-4.211, -0.278, 14.208], [-5.395, -2.158, 14.438], [-6.442, -6.295, 14.365], [-4.344, 1.913, 14.402], [-6.601, -2.543, 16.237], [-8.159, -0.53, 16.537], [-9.301, -3.067, 16.282], [-11.553, -4.564, 15.835], [-5.576, 0.192, 16.278], [-7.575, -5.023, 15.794], [-12.962, -2.386, 16.222], [-7.272, 2.129, 16.23], [-5.512, -1.562, 18.539], [-7.053, 0.54, 18.632], [-8.281, -2.161, 18.618], [-9.489, -4.732, 18.431], [-10.675, -7.252, 18.585], [-9.936, -0.128, 18.513], [-11.093, -2.677, 18.344], [-12.25, -5.179, 18.425], [-4.22, -0.662, 20.79], [-5.821, 1.384, 20.79], [-7.024, -1.173, 20.79], [-8.228, -3.73, 20.79], [-9.431, -6.286, 20.79], [-8.626, 0.872, 20.79], [-9.829, -1.684, 20.79], [-11.032, -4.241, 20.79], [-6.892, -2.707, 23.037], [-8.493, -0.662, 23.037], [-9.696, -3.218, 23.037], [-10.9, -5.775, 23.037], [-5.688, -0.15, 23.037], [-8.095, -5.264, 23.037], [-12.501, -3.73, 23.037], [-7.29, 1.895, 23.037]]}, "structure_relaxed_by_DFT": {"cell_angstrom": [[-3.203, 4.091, 0.0], [-6.415, -8.181, 0.0], [0.0, 0.0, 28.537]], "elements": ["B", "B", "B", "V", "V", "V", "V", "V", "V", "B", "B", "B", "B", "B", "B", "V", "V", "V", "V", "V", "V", "B", "B", "B", "B", "B", "B", "V", "V", "V", "V", "V", "V", "B", "B", "B", "B", "B", "B", "V", "V", "V", "V", "V", "V", "B", "B", "B", "B", "B", "B", "V", "V", "V", "V", "V", "V", "B", "B", "B", "Pd", "Pd", "Pd", "Pd", "Pd", "Pd", "Pd", "Pd", "Pd", "Pd", "Pd", "Pd", "Pd", "Pd", "Pd", "Pd", "Pd", "Pd", "Pd", "Pd", "Pd", "Pd", "Pd", "Pd", "Pd", "Pd", "Pd", "Pd", "Pd", "Pd", "Pd", "Pd"], "positions_angstrom": [[-5.313, -4.562, 5.5], [-3.172, 3.619, 5.5], [-4.243, -0.472, 5.5], [-5.368, -2.404, 5.672], [-6.438, -6.495, 5.672], [-4.297, 1.686, 5.672], [-7.436, -4.029, 6.098], [-2.092, 0.062, 6.098], [-3.163, -4.029, 6.098], [-7.548, -1.814, 6.079], [-2.204, 2.276, 6.079], [-3.275, -1.814, 6.079], [-8.468, -2.63, 7.49], [-3.124, 1.46, 7.49], [-4.195, -2.63, 7.49], [-5.376, -4.514, 7.68], [-3.235, 3.667, 7.68], [-4.306, -0.424, 7.68], [-6.374, -2.068, 8.067], [-7.444, -6.159, 8.067], [-2.1, -2.068, 8.067], [-7.543, -3.944, 8.267], [-2.199, 0.146, 8.267], [-3.27, -3.944, 8.267], [-4.208, -4.767, 9.541], [-8.481, -4.767, 9.541], [-3.137, -0.676, 9.541], [-5.378, -6.646, 9.714], [-3.236, 1.535, 9.714], [-4.307, -2.555, 9.714], [-5.3, -0.103, 10.132], [-6.368, -4.191, 10.13], [-1.027, -0.103, 10.126], [-6.468, -1.983, 10.308], [-7.541, -6.075, 10.3], [-2.199, -1.985, 10.304], [-7.409, -2.799, 11.586], [-2.068, 1.288, 11.58], [-3.137, -2.804, 11.588], [-4.302, -4.682, 11.763], [-8.578, -4.683, 11.758], [-3.238, -0.594, 11.766], [-5.303, -2.231, 12.199], [-6.369, -6.319, 12.169], [-4.232, 1.858, 12.178], [-5.399, -0.024, 12.35], [-6.472, -4.106, 12.341], [-1.13, -0.022, 12.326], [-6.33, -0.835, 13.669], [-7.388, -4.949, 13.602], [-2.054, -0.844, 13.632], [-7.526, -2.732, 13.786], [-2.15, 1.363, 13.777], [-3.233, -2.745, 13.782], [-5.301, -4.35, 14.202], [-3.143, 3.788, 14.144], [-4.202, -0.256, 14.191], [-5.394, -2.128, 14.431], [-6.438, -6.28, 14.35], [-4.343, 1.932, 14.366], [-6.573, -2.594, 16.218], [-8.129, -0.585, 16.505], [-9.311, -3.067, 16.276], [-11.565, -4.518, 15.841], [-5.57, 0.131, 16.248], [-7.576, -5.027, 15.789], [-12.998, -2.366, 16.188], [-7.238, 2.099, 16.19], [-5.504, -1.581, 18.51], [-7.046, 0.522, 18.573], [-8.27, -2.196, 18.583], [-9.497, -4.731, 18.408], [-10.679, -7.257, 18.531], [-9.925, -0.162, 18.464], [-11.108, -2.681, 18.324], [-12.261, -5.19, 18.403], [-4.245, -0.686, 20.73], [-5.846, 1.359, 20.73], [-7.049, -1.198, 20.73], [-8.253, -3.754, 20.73], [-9.456, -6.311, 20.73], [-8.651, 0.848, 20.73], [-9.854, -1.709, 20.73], [-11.057, -4.266, 20.73], [-6.917, -2.732, 22.977], [-8.518, -0.686, 22.977], [-9.721, -3.243, 22.977], [-10.925, -5.8, 22.977], [-5.713, -0.175, 22.977], [-8.12, -5.288, 22.977], [-12.526, -3.754, 22.977], [-7.315, 1.87, 22.977]]}, "work_of_adhesion_is_capped": "The calculated work to part is larger than the metal's own work of cohesion, so the work of adhesion is the latter. The work to part is the interface's, and a margin of under about 0.1 J/m² doesn't settle which would break first.", "notes_on_the_results": {"warnings": ["The first layer's atoms have moved sideways against one another by 0.6 Å in rms, so that layer has turned or rearranged under the rest of the film, and the results are for that structure. In PET-MAD this placing takes 3.83 J/m² to part, against a median of 3.80 for all 16."]}, "run_times": ["search of a film's placings with PET-MAD (92 atoms): 94 s on 16 vCPUs (AMD EPYC).", "r²SCAN+rVV10 relaxation of a slab, 5 runs (32 to 92 atoms): 53 to 617 s each on 16 vCPUs (AMD EPYC, Intel Xeon)."]}